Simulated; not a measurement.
{"formula": "LiNb3Cl8", "space_group": "Cmce", "property": "orbital make-up of the electronic states", "method": {"name": "r²SCAN, with Löwdin's projections of the states", "program": "our DFT code", "known_error": "In our tests on 61 crystals, our DFT code and VASP agreed within 0.05 eV on a centre and 1 point on a share nine times in ten, but another choice of orbitals often changes a share by 10 to 60% of itself, and typically moves a centre by 0.1 eV, or by 0.3 for an early metal's d and 0.7 for a metal's p."}, "notes": ["Our DFT code projects the states on free atoms' orbitals, made orthogonal by Löwdin's method, and our own script averages over energy, so counts and shares are approximate.", "A shell's centre is the mean energy of the middle 80% of its filled states, over all its element's atoms, and its marks are the means around their 10% and 90% points. Its count includes its share of the bonds, so a formally empty shell has one too.", "Energies are from the valence-band top, and states are counted down to −17 eV. A shell may have gaps between its marks, so its centre is a mean and needn't be a level. Weight in a distant band can pull a mark far out, and the centre too.", "The shares of the highest filled and the lowest empty state are means over any states that are degenerate with them. Those within 0.3 eV can differ, since a flatter band nearby can outweigh that state.", "The rest of the states lies in shells that aren't named, such as most elements' outer s, or in no orbital, as between the atoms. Most metals' empty p shells aren't projected on, so their neighbours' counts and shares take in part of that weight."], "values": {"filled_shells": {"Nb 4d": {"electrons_per_atom": 3.7, "centre_eV": -3.31, "lower_mark_eV": -6.9, "upper_mark_eV": -1.1}, "Cl 3p": {"electrons_per_atom": 5.4, "centre_eV": -4.59, "lower_mark_eV": -6.2, "upper_mark_eV": -3.0}}, "shares_within_0.3_eV_of_the_valence_band_top_percent": {"Nb 4d": 61, "Cl 3p": 34, "the rest": 5}, "shares_within_0.3_eV_of_the_conduction_band_bottom_percent": {"Nb 4d": 81, "Cl 3p": 16, "the rest": 3}, "shares_of_the_highest_filled_state_percent": {"Nb 4d": 62, "Cl 3p": 36, "the rest": 3}, "shares_of_the_lowest_empty_state_percent": {"Nb 4d": 80, "Cl 3p": 15, "the rest": 5}}, "structure": {"cell": {"a": 12.882, "b": 13.299, "c": 13.506}, "sites": [["Li", "8f", 0, 0.0815, 0.0862], ["Nb", "8d", 0.3396, 0, 0], ["Nb", "8f", 0, 0.0907, 0.3776], ["Nb", "8f", 0, 0.1246, 0.5898], ["Cl", "8d", 0.1343, 0, 0], ["Cl", "8f", 0, 0.0406, 0.7527], ["Cl", "8f", 0, 0.2061, 0.207], ["Cl", "8f", 0, 0.2438, 0.96], ["Cl", "16g", 0.1876, 0.1094, 0.3566], ["Cl", "16g", 0.188, 0.147, 0.6072]], "relaxed_in": "r²SCAN", "starting_structure": "a calculated one from the Materials Project"}, "ground_state": {"method": "r²SCAN", "program": "our DFT code", "energy_above_hull_meV_per_atom": 0, "magnetic_order": "none"}, "notes_on_the_results": {"notes": ["The remaining notes are on the crystal's structure and ground state.", "At its size, the gap in r²SCAN is typically 20 to 40% too narrow, by our tests, and can be under half the real one."]}, "run_times": {"this_property": ["Our DFT code, r²SCAN single point with density of states (48 atoms, 3×3×3 k-mesh, 144-point k-mesh for the density of states): 2.2 min on 16 vCPUs (AMD EPYC)."]}}